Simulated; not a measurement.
{"formula": "C14H13ClN2PdS", "space_group": "P-1", "property": "spin–orbit splittings at the band edges", "method": {"name": "r²SCAN with spin–orbit coupling", "program": "dft", "known_error": "In our tests on 11 semiconductors with no atom heavier than tellurium, r²SCAN's split-off energies were typically 5% under the measured ones (in Carrier and Wei, arXiv:cond-mat/0403409), while its gaps are usually too narrow, and its spin splittings have had only one test against measurement (Sakano et al., arXiv:1205.3005)."}, "notes": ["The bands, and so the gap, were made self-consistent with spin–orbit coupling, with no atom moved.", "The crystal has an inversion, which with time reversal keeps every level twofold, so no band's spins are split.", "Coordinates of k are in the reciprocal axes of the conventional cell."], "caution": "The crystal's structure or ground state is in some doubt; see the notes after the results.", "values": {"r²SCAN_gap_without_the_coupling_eV": 1.63, "r²SCAN_gap_with_the_coupling_eV": 1.63, "valence_top_at": "near k = (0, 0, 0.42)", "conduction_bottom_at": "zone-boundary point k = (0, 0.5, 0)", "valence_spin_splitting_meV": 0, "valence_spin_splitting_coefficient_α_eV_Å": 0, "conduction_spin_splitting_meV": 0, "conduction_spin_splitting_coefficient_α_eV_Å": 0}, "structure": {"cell": {"a": 7.122, "b": 8.714, "c": 11.142, "alpha": 104.97, "beta": 94.36, "gamma": 98.05}, "sites": [["N", "2i", 0.2215, 0.0818, 0.0221], ["N", "2i", 0.2614, 0.9399, 0.9858], ["H", "2i", 0.0525, 0.1588, 0.5651], ["H", "2i", 0.1144, 0.4359, 0.3768], ["H", "2i", 0.0631, 0.4679, 0.8667], ["H", "2i", 0.0966, 0.3653, 0.5704], ["H", "2i", 0.1485, 0.3618, 0.151], ["H", "2i", 0.2236, 0.9699, 0.3972], ["H", "2i", 0.2888, 0.2615, 0.5911], ["H", "2i", 0.2129, 0.3727, 0.9513], ["H", "2i", 0.2458, 0.3678, 0.7942], ["H", "2i", 0.2408, 0.0875, 0.8024], ["H", "2i", 0.2962, 0.9693, 0.5832], ["H", "2i", 0.3742, 0.6948, 0.5177], ["H", "2i", 0.4175, 0.5426, 0.6762], ["Pd", "2i", 0.2889, 0.8113, 0.1071], ["C", "2i", 0.1483, 0.2512, 0.539], ["C", "2i", 0.142, 0.3166, 0.3314], ["C", "2i", 0.1627, 0.2069, 0.4015], ["C", "2i", 0.1588, 0.2752, 0.2046], ["C", "2i", 0.2028, 0.0538, 0.3424], ["C", "2i", 0.1975, 0.1222, 0.1467], ["C", "2i", 0.2203, 0.0087, 0.2164], ["C", "2i", 0.2055, 0.4392, 0.881], ["C", "2i", 0.2777, 0.9682, 0.773], ["C", "2i", 0.2931, 0.8799, 0.8607], ["C", "2i", 0.306, 0.9001, 0.6506], ["C", "2i", 0.3424, 0.7255, 0.8248], ["C", "2i", 0.3512, 0.7456, 0.614], ["C", "2i", 0.3724, 0.6594, 0.7016], ["S", "2i", 0.383, 0.62, 0.9389], ["Cl", "2i", 0.3317, 0.6842, 0.2635]], "relaxed_in": "r²SCAN+rVV10", "starting_structure": "a measured one from the Crystallography Open Database"}, "ground_state": {"method": "r²SCAN+rVV10", "program": "dft", "energy_above_hull_meV_per_atom": 259, "magnetic_order": "none"}, "notes_on_the_results": {"notes": ["Without the coupling, neither edge is a threefold level that lies clear of the other bands, so no split-off energy is given.", "The remaining notes are on the crystal's structure and ground state.", "In our tests on crystals of molecules, so narrow a gap in r²SCAN+rVV10 was typically 25 to 40% narrower than HSE06's."]}, "run_times": {"this_property": ["r²SCAN single point, 2 runs (64 atoms): 10 s (18 k-points) and 20 s (72 k-points) on 16 vCPUs (AMD EPYC).", "r²SCAN single point with band energies, 2 runs (64 atoms, 18 k-points): 14 s (bands at 37 k-points) and 34 s (bands at 81 k-points) on 16 vCPUs (AMD EPYC).", "r²SCAN+SOC single point with band energies (64 atoms, 18 k-points, with a search for the band edges over many further k-points): 32 s on 16 vCPUs (AMD EPYC).", "Together these used 29 vCPU-minutes."]}}